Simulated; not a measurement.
{"formula": "YPd4Sn6", "space_group": "I-42m", "property": "optical response and colour of a metal", "method": {"name": "r²SCAN", "program": "dft", "known_error": "In our tests on 21 metals, its reflectance near 633 nm missed the measured one by 4 percentage points in the median, but by 19 to 28 in copper, TiN and AuAl₂, and in an earlier test by 38 in VN."}, "notes": ["The spectrum is that of independent particles, without local fields or spin–orbit coupling. The free electrons' damping isn't calculated, but taken as 0.1 eV. The transitions between bands are smeared by 0.1 eV, and their lifetimes, which would smooth peaks and dips, are left out.", "A reflectance is a flat surface's at normal incidence, and the colour is that of its mirror reflection in daylight. They and ε are means over polarisations. The film is free-standing and has that mean ε, and the sunlight is AM1.5G. The sphere is far smaller than the wavelength, and a value for a range is a mean over photon energy. The dip is the lowest clear local minimum from 390 to 750 nm, and its place is only rough.", "The lowest plasmon is taken as the first energy at which ε₁ rises through zero with an ε₂ under 2, or under 5 if that zero is sharp. The strongest peak of energy loss can lie far higher. Over 8 eV ε₁ often grazes zero, so the plasmon can be many eV wide, and another zero could have counted. Its energy hasn't been tested against measurement."], "structure": {"cell": {"a": 7.13, "c": 9.767}, "sites": [["Y", "2a", 0, 0, 0], ["Pd", "8i", 0.1974, 0.1974, 0.4276], ["Sn", "4c", 0, 0.5, 0], ["Sn", "8i", 0.1551, 0.1551, 0.7051]], "relaxed_in": "r²SCAN", "starting_structure": "a calculated one from the Alexandria database"}, "values": {"unscreened_plasma_energy_of_free_electrons_eV": 4.02, "least_unscreened_plasma_energy_over_polarisations_eV": 3.04, "polarisation_of_plasmon_and_onset": "across c", "lowest_plasmon_eV": 13.04, "interband_onset_eV": null, "reflectance_percent": {"450 nm": 58, "550 nm": 56, "633 nm": 54, "650 nm": 54}, "permittivity_at_633_nm": {"ε1": 1.1, "ε2": 20}, "dip_in_reflectance": {"wavelength_nm": 630, "reflectance_percent": 54}, "interband_ε2": {"0.5 eV": 80, "0.75 eV": 57, "1 eV": 29, "1.25 eV": 19, "1.5 eV": 19, "2 eV": 20, "3 eV": 13, "5 eV": 6.6}, "colour_CIELAB": {"L*": 80, "a*": -2, "b*": -2, "C*": 3}, "sunlight_absorbed_by_an_opaque_piece_percent": 38, "daylight_through_a_10_nm_film_percent": 21, "width_of_hyperbolic_range_eV": 0.0, "absorption_of_a_small_sphere_in_water_um2_per_um3": {"400 to 700 nm": 15, "700 to 1350 nm": 5.7}, "mean_interband_ε2_from_800_to_2500_nm": 37}, "ground_state": {"method": "r²SCAN", "program": "dft", "energy_above_hull_meV_per_atom": 101, "magnetic_order": "none"}, "notes_on_the_results": {"notes": ["The free electrons' plasma energy is 4.02 eV (4.4 across c and 3.0 along c). The plasmon is given for light polarised across c, where the crystal conducts best. With the transitions between bands, the lowest plasmon lies at 13.04 eV, where that polarisation's ε₁ rises through zero and ε₂, with the free electrons' part, is 0.97.", "For light polarised across c, the ε₂ of the transitions between bands is already over 1 at 0.3 eV, the lowest energy that is looked at, so no onset is given. A clear window, in which it stays under 1 just above the plasmon, is looked for only where the plasmon lies under 5 eV.", "At 633 nm, by axis, ε is −2.3 + 18i across c and 7.8 + 22i along c. Depending on the polarisation, it reflects 55% across c and 51% along c, a contrast of 4 points.", "The absorption of a small sphere of it in water has no strong, clear peak between 0.5 and 5 eV, but rises to 77 μm² per μm³ by 5 eV. The sphere's plasmon needs ε₁ near −3.5 and a small ε₂.", "From 1.00 eV to 2.39 eV, ε₁ is negative for one polarisation and positive for another. But to count as hyperbolic it has to be larger in size than ε₂ in both, and no such range is 0.05 eV wide. Within that stretch it comes nearest at 1.54 eV, where ε is −6.1 + 19i across c and 6.9 + 21i along c.", "The remaining notes are on the crystal's structure and ground state.", "The crystal's relaxation began in space group Fmm2 with 11 atoms in the primitive cell, and ended within 0.03 Å of the higher symmetry of space group I-42m."]}, "run_times": {"this_property": ["r²SCAN single point with independent-particle optics (11 atoms, 6×6×6 k-mesh, 180 bands, k·p interpolation between the k-points): 2.8 min on 4 vCPUs (Intel Xeon)."]}}